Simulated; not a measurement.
{"property": "segregation of a dopant, solute or vacancy to a planar fault", "host": "Re", "host_structure": "hcp", "fault": "I2 stacking fault on (0 0 0 1)", "guest": "Mn on a site of Re", "series": ["Guests on sites of Re at the I2 stacking fault on (0 0 0 1) in hcp Re"], "definition": "A segregation energy is that of the cell with the guest at a site, less that with it at the reference, 12.3 Å from the fault's middle. A negative one means that the fault binds the guest.", "method": "r²SCAN, with plane waves and PAW, in a fixed periodic cell of 144 sites, in which the faults lie 27 Å apart and the guest 9.6 Å from its images. The learned potential PET-MAD, which knows no charge, relaxed 15 starts, with the guest or its neighbours pushed off each site. r²SCAN relaxed every atom, from each ideal site, keeping each start's symmetry. The plane waves faded out smoothly about a cutoff of 480 eV, with Gaussian smearing of 0.2 eV, and energies are taken to zero width. It was relaxed on 4×4×1 k-points, and its energy is on 7×7×2. The DFT code's search for lower electronic states ran on each final structure, on the coarser mesh, and included magnetic ones. PBEsol and RPBE repeated the main sites as single points on r²SCAN's structures, at 360 and 360 eV. The structures were scaled by 0.997 for PBEsol and 1.009 for RPBE, which brings the pure host to that functional's own volume. There is no spin–orbit coupling, and no vibration or temperature. Neighbours are listed out to 3.34 Å, or to 1.22 times the nearest one's distance if that is more.", "known_errors": "No segregation energy has been checked directly. The changes that they imply in an intrinsic fault's energy missed their check against four measured alloys of Cu and Ag, with 5 to 10% of solute: all fell, as measured, but the median error was 75% (8 mJ/m²), and the three of Cu fell too far. Wider or longer cells, or denser k-meshes, moved the energies of ten substitutional solutes in nonmagnetic elemental metals by 0.005 eV (5%) on average, and at most by 0.02. Larger cells weren't tried in compounds. A search with three times the starts and no symmetry changed one of 13 cases drawn at random, none of them an interstitial, by over 0.01 eV. That was Ni in TiN, by 0.06, which can leave its site in several directions. A metal's expansion is an estimate, corrected by the finer mesh's stress and a guessed stiffness, and can differ by 0.05 Å from its relaxed structure's.", "doubts": ["Some of these results are doubtful; see the notes after them."], "segregation_energy_on_the_site_nearest_the_fault's_middle_eV": {"r2SCAN": -0.124, "PBEsol": -0.07, "RPBE": -0.109}, "agreement": "The methods agree on the sign. They span 0.054, or 53% of their mean size.", "sites": [{"height_ang": -1.11, "segregation_energy_eV": {"r2SCAN": -0.124, "PBEsol": -0.07, "RPBE": -0.109}, "r2SCAN": {"without_the_guest": {"stacking": "cubic", "neighbours_ang": "3 Re at 2.731, 9 Re at 2.759", "bader_charge_e": -0.03}, "neighbours_ang": "3 Re at 2.726, 3 Re at 2.756, 6 Re at 2.761", "move_off_the_site_ang": 0.01, "bader_charge_e": 0.54, "moment_muB": 2.85, "segregation_on_the_coarser_mesh_eV": -0.119}}, {"height_ang": -3.36, "segregation_energy_eV": {"r2SCAN": -0.04, "PBEsol": 0.032, "RPBE": -0.001}, "r2SCAN": {"without_the_guest": {"stacking": "hexagonal", "neighbours_ang": "3 Re at 2.728, 9 Re at 2.759", "bader_charge_e": 0.03}, "neighbours_ang": "3 Re at 2.730, 7 Re at 2.755, 2 Re at 2.763", "move_off_the_site_ang": 0.05, "bader_charge_e": 0.57, "moment_muB": 2.98, "segregation_on_the_coarser_mesh_eV": -0.028}}, {"height_ang": -5.58, "segregation_energy_eV": {"r2SCAN": 0.012}, "r2SCAN": {"without_the_guest": {"stacking": "hexagonal", "neighbours_ang": "3 Re at 2.728, 3 Re at 2.749, 6 Re at 2.759", "bader_charge_e": 0.0}, "neighbours_ang": "1 Re at 2.727, 3 Re at 2.733, 2 Re at 2.741, 6 Re at 2.750", "move_off_the_site_ang": 0.02, "bader_charge_e": 0.53, "moment_muB": 2.87, "segregation_on_the_coarser_mesh_eV": 0.019}}, {"height_ang": -10.04, "segregation_energy_eV": {"r2SCAN": 0.01}, "r2SCAN": {"without_the_guest": {"stacking": "hexagonal", "neighbours_ang": "3 Re at 2.735, 3 Re at 2.747, 6 Re at 2.759", "bader_charge_e": 0.0}, "neighbours_ang": "1 Re at 2.727, 3 Re at 2.735, 4 Re at 2.746, 4 Re at 2.750", "move_off_the_site_ang": 0.02, "bader_charge_e": 0.54, "moment_muB": 2.9, "segregation_on_the_coarser_mesh_eV": 0.013}}, {"height_ang": -12.28, "role": "the reference", "stands_at_eV": 0.0, "r2SCAN": {"without_the_guest": {"stacking": "hexagonal", "neighbours_ang": "3 Re at 2.735, 3 Re at 2.747, 6 Re at 2.759", "bader_charge_e": 0.0}, "neighbours_ang": "1 Re at 2.726, 2 Re at 2.733, 1 Re at 2.738, 6 Re at 2.748, 2 Re at 2.752", "move_off_the_site_ang": 0.02, "bader_charge_e": 0.54, "moment_muB": 2.91}}], "change_in_the_fault's_energy_for_each_percent_of_those_sites_mJ_per_m2": {"about": "It's an estimate for dilute guests spread at random, with no segregation. One part sums the energies on the 6 atomic planes of Re nearest the fault, and is uncertain by about 1.5, from the reference alone. The other is from the clean fault's energies in the DFT code under biaxial strains of ±2%, as each per cent changes the lattice by −0.035%, taken as alike along all axes.", "r2SCAN": -7.2, "its_parts": {"from_the_sites": -7.4, "from_the_lattice": 0.1}}, "relaxation_volume_at_the_reference_from_the_cell's_pressure_r2SCAN_ang3": -1.6, "clean_fault_r2SCAN": {"energy_mJ_per_m2": 201, "expansion_along_the_normal_ang": 0.01, "volume_for_each_site_ang3": 14.71}, "perfect_crystal_r2SCAN": {"space_group": "P6_3/mmc (194)", "unstrained_cell_to_which_the_indices_refer": {"a_ang": 2.759, "b_ang": 2.759, "c_ang": 4.461, "alpha": 90.0, "beta": 90.0, "gamma": 120.0}, "bulk_modulus_at_fixed_shape_and_sites_GPa": 387}, "structures_r2SCAN": {"about": "The atoms are those nearest the guest, in Å from it, with z along the fault's normal.", "cell_ang": [[8.276, -4.778, 0.0], [0.0, 9.557, 0.0], [-1.379, -0.796, 26.776]], "at_a_height_of_-1.11_ang": ["Mn 0.000 0.000 0.000", "Re 0.001 -1.598 2.209", "Re -1.383 0.800 2.209", "Re 1.385 0.800 2.209", "Re -1.365 -0.788 -2.258", "Re 0.003 1.580 -2.259", "Re 1.370 -0.788 -2.259", "Re 1.381 2.391 -0.029", "Re 2.761 0.000 -0.029", "Re -1.381 -2.391 -0.029", "Re 1.380 -2.391 -0.028", "Re -2.761 0.000 -0.029", "Re -1.381 2.390 -0.028", "Re -2.749 -1.587 2.198", "Re 2.752 -1.587 2.199", "Re 0.001 3.176 2.199", "Re 0.003 -3.188 -2.258", "Re -2.760 1.596 -2.258", "Re 2.766 1.597 -2.259", "Re -0.002 -0.001 -4.519", "Re -1.380 -0.797 4.444", "Re -0.002 1.590 4.452", "Re 1.376 -0.797 4.452", "Re -1.380 -3.988 2.205", "Re 1.380 -3.988 2.206", "Re -4.144 0.799 2.205", "Re -2.763 3.189 2.206", "Re 4.135 2.387 0.001", "Re 0.000 -4.775 0.000", "Re -4.136 2.388 0.000"], "at_the_reference": ["Mn 0.000 0.000 0.000", "Re 1.366 0.788 2.223", "Re -0.008 -1.589 2.224", "Re -1.380 0.787 2.224", "Re 1.361 0.786 -2.243", "Re -0.009 -1.584 -2.244", "Re -1.376 0.784 -2.244", "Re 1.358 -2.390 -0.018", "Re -1.391 2.371 -0.018", "Re 1.390 2.373 -0.018", "Re 2.750 0.017 -0.018", "Re -1.361 -2.391 -0.018", "Re -2.752 0.017 -0.018", "Re 2.752 -1.598 2.217", "Re -0.008 3.183 2.217", "Re -2.769 -1.599 2.219", "Re 2.755 -1.599 -2.242", "Re -0.008 3.185 -2.242", "Re -2.772 -1.600 -2.244", "Re -0.004 -0.002 4.480", "Re -0.003 -0.002 -4.531", "Re 1.371 -3.986 2.218", "Re -2.766 3.180 2.218", "Re 2.752 3.180 -2.240", "Re 4.130 0.794 -2.240", "Re -0.001 4.765 -0.010", "Re 4.126 -2.384 -0.010", "Re -4.128 -2.383 -0.009", "Re -1.386 -3.986 2.217", "Re -4.145 0.793 2.217"]}, "notes_on_the_results": {"doubts": ["In PBEsol the largest moments at the main sites are 1.25, 1.64 and 1.51 μB, unlike r²SCAN's, so its energies are of another magnetic state.", "In RPBE the largest moments at the main sites are 2.05, 2.13 and 2.19 μB, unlike r²SCAN's, so its energies are of another magnetic state."]}, "run_times": ["r²SCAN relaxation of the perfect crystal, in the DFT code (2 atoms): 23 s on 8 vCPUs (AMD EPYC).", "r²SCAN relaxation of a fault, with single points of it and of the perfect crystal, in the DFT code (12 atoms): 305 s on 16 vCPUs (AMD EPYC).", "a search of a guest's sites and forms on the learned potential PET-MAD (144 atoms): 63 s on 16 vCPUs (AMD EPYC).", "r²SCAN runs of the wide cell without a guest, in the DFT code, 2 runs (144 atoms): 99 to 672 s each on 16 vCPUs (AMD EPYC).", "r²SCAN relaxation and single point of a guest at one site, in the DFT code (144 atoms): 2,007 s on 32 vCPUs (AMD EPYC 9755).", "r²SCAN relaxation and single point of a guest at one site, in the DFT code, 4 runs (144 atoms): 68 to 73 s each on one H100.", "PBEsol search for the perfect crystal's volume, in the DFT code (2 atoms): 11 s on 8 vCPUs (AMD EPYC).", "PBEsol single points on r²SCAN's structures, in the DFT code, 3 runs (144 atoms): 32 to 35 s each on one H100.", "RPBE search for the perfect crystal's volume, in the DFT code (2 atoms): 14 s on 8 vCPUs (AMD EPYC).", "RPBE single points on r²SCAN's structures, in the DFT code, 3 runs (144 atoms): 32 to 34 s each on one H100."]}